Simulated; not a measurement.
{"step": "H in the O vacancy → the vacancy + H on a nearby anion, in a cell of charge +1", "site": "a vacancy of O", "place": "0.1 Å into the amorphous Hf₀.₅Zr₀.₅O₂ from interface 2, the first interface of SiO₂ with Hf₀.₅Zr₀.₅O₂", "stack": "Hf₀.₅Zr₀.₅O₂/SiO₂ on Si(001)", "series": ["the reactions of one O vacancy (at O249, a vacancy of O) in a stack of Hf₀.₅Zr₀.₅O₂/SiO₂ on Si(001), by the reagent", "the step H in the O vacancy → the vacancy + H on a nearby anion, in a cell of charge +1, at the O vacancy of amorphous Hf₀.₅Zr₀.₅O₂ in a stack of Hf₀.₅Zr₀.₅O₂/SiO₂ on Si(001), by its depth at interface 2, the first interface of SiO₂ with Hf₀.₅Zr₀.₅O₂", "H in the O vacancy → the vacancy + H on a nearby anion, in a cell of charge +1, at the vacancy that O249 leaves in a stack of HfO₂/SiO₂ on Si(001), and in stacks of the same bonding, by the high-κ layer's share of Zr"], "model": "The clean cell has 289 atoms and is 10.9 × 10.9 Å in the plane. It repeats 16 Å of Si, 6 Å of amorphous SiO₂, 10 Å of amorphous Hf₀.₅Zr₀.₅O₂ and 6 Å of amorphous SiO₂, with no vacuum. The cell is a periodic stack of 16 Å of Si(001), at its own r²SCAN lattice in the plane, and 10 Å of amorphous Hf₀.₅Zr₀.₅O₂, of about 7.5 g/cm³, with 6 Å of amorphous SiO₂ between them on each side. The channel's two faces have 24 Si–O and 4 Si–H bonds, and 2 Si–Si between their own atoms. The film has just enough oxygen to close every shell. The learned potentials NEP89 and PET-MAD melted the film and cooled it over about 160 ps, with restraints that kept the faces' chosen bonds, the layers and a small dipole, and kept it from crystallising. It was chosen from several such quenches for a clean gap and a weak field in the channel, in r²SCAN, as HfO₂/SiO₂ on Si(001), whose elements were then changed. r²SCAN made and undid 12 defects in it, to let it settle, and relaxed its atoms and its period. A real interface has many local structures, and this is only one model.", "method": "Plane-wave PAW DFT in our DFT code, with waves that fade out about a cutoff of 510 eV and end at 561, the one k-point (¼, ¼, ¼) and 0.01 eV of Gaussian smearing. A model of springs sketched routes for this step, with its possible partners and the sides from which they meet. A learned potential followed those, and proposed 4 routes. The meta-GGA r²SCAN took a single point at each one's top, and relaxed the ends of the lowest 2, with all atoms free in a fixed lattice. It ran a climbing-image nudged elastic band of five inner images on 1 of them. The screened hybrid HSE06 then relaxed that route's ends and band again. The values in the double range-separated hybrid HISS are single points on HSE06's structures. A charge's periodic images are removed by this study's own solution of Komsa and Pasquarello's model for layered dielectrics. A band edge is the bulk's in the same functional, lined up by the potential in its layer. Every functional's start, top and end were solved with a search for lower electronic states. This is one step at one site of one model, and another mechanism can be lower. The energies have no vibrations, tunnelling or temperature.", "known_errors": "Against 10 measured activation energies of H₂'s reaction with dangling bonds and of the H's loss, with zero-point terms, HSE06 was 0.35 eV off on average (16% of their size). That missed our marks, but beat predicting no change between like cases. The others' mean misses were: HISS 0.36 eV (17%), r²SCAN 0.39 eV (18%). At the Si and Ge of a channel, its barriers counted from H₂ in the gas were on average 0.33 eV too low (21%), and its energies to free an H atom 0.48 eV too high (18%). Some of the measured barriers count from H₂ dissolved in the oxide, which could move that first error by 0.1 eV (6%) either way. Those are all in Si, SiGe, SiC or SiO₂, and no other material's, passivant's or step's energy was checked. In 162 cases drawn at random, a wider search from another seed found a top over 0.1 eV lower in r²SCAN for 11, by up to 1.05 eV (65% of its barrier). In 124 cases, VASP's r²SCAN barrier on the same structures differed by 0.01 eV on average (0.9%).", "notes": ["In r²SCAN another route's end, with the products placed otherwise, lies 0.59 eV under this one's, so the barrier from there is that much higher."], "conventions": "The reaction energy is the end's less the start's. Each is this route's own local minimum, with the reactants or the products side by side, and their lowest form can lie well under it. Atoms keep their numbers in the clean stack, but for added ones and the site's own H, which follow those, and z runs across the layers. Each near atom is given in one periodic image, so a bond may cross the cell's edge. An IAO charge is an atom's charge in our DFT code's intrinsic atomic orbitals. This thin cell's gap is wider than the bulk's, so it can hold a carrier on atoms that it would leave in a thick layer.", "bonds_in_HSE06": {"broken": ["Zr230–H290", "Si269–H290"], "formed": ["O190–H290"]}, "barrier_eV": {"HSE06": 1.8, "HISS": 2.02, "r²SCAN": 1.86}, "reverse_barrier_eV": {"HSE06": 0.52, "HISS": 0.57, "r²SCAN": 0.47}, "reaction_energy_eV": {"HSE06": 1.29, "HISS": 1.45, "r²SCAN": 1.4}, "agreement_of_the_functionals": {"spread_of_the_barrier": "0.22 eV, or 12% of HSE06's barrier", "all_give_the_reaction_energy_one_sign": true}, "paths": {"HSE06": {"distance_along_it_angstrom": [0.0, 0.55, 1.2, 1.83, 2.83, 3.77, 4.56], "uncorrected_energy_eV": [0.0, 0.05, 0.59, 1.8, 1.6, 1.38, 1.26], "lengths_angstrom": {"O190–H290": [2.44, 2.32, 1.84, 1.14, 0.97, 0.97, 0.98], "Zr230–H290": [2.23, 2.19, 2.28, 2.46, 3.25, 4.01, 4.29], "Zr260–H290": [2.45, 2.48, 2.44, 2.34, 2.49, 2.67, 2.67], "Si269–H290": [1.56, 1.54, 1.57, 2.01, 2.57, 3.35, 3.86]}}, "r²SCAN": {"distance_along_it_angstrom": [0.0, 0.87, 1.8, 2.48, 3.2, 3.89, 4.56], "uncorrected_energy_eV": [0.0, 0.25, 1.86, 1.77, 1.57, 1.45, 1.37], "lengths_angstrom": {"O190–H290": [2.46, 2.1, 1.12, 0.99, 0.97, 0.97, 0.99], "Zr230–H290": [2.22, 2.23, 2.49, 3.01, 3.65, 4.11, 4.3], "Zr260–H290": [2.46, 2.46, 2.34, 2.44, 2.61, 2.69, 2.66], "Si269–H290": [1.56, 1.53, 2.05, 2.4, 2.9, 3.51, 3.88]}}}, "hydrogen's_vibrations_in_r²SCAN": {"moving_atoms_with_all_others_held": ["H290"], "harmonic_modes_per_cm": {"start": [831, 1109, 1857], "top": [573, 1310, 1467], "end": [656, 1181, 3141]}, "note": "The top's unstable mode needs atoms that are held here, so it isn't among these, and the top's zero-point term keeps a mode too many.", "zero_point_energy_to_add_eV": {"barrier": {"H": -0.028, "D": -0.02}, "reverse_barrier": {"H": -0.101, "D": -0.071}, "reaction_energy": {"H": 0.073, "D": 0.052}}}, "rates": {"about": "Estimates as (kT/h) exp(−barrier/kT), with any zero-point term above, and with no entropy or tunnelling. They are for atoms that already lie as at that end, so the supply of a reactant isn't in them. A barrier under 0.15 eV has none, nor has a path with no top between its ends, or an end that is held or that lies over a dip. The isotope ratio is from the harmonic partition functions of the modes above. An error of 0.1 eV is a factor of 18 at 125 °C, and of 6 at 400 °C.", "forward at 125 °C": {"log10_per_second": {"HSE06": -9.5, "HISS": -12.3, "r²SCAN": -10.3}, "spread_in_decades": 2.8, "rate_over_that_with_D_for_every_moving_H": 1.2}, "forward at 400 °C": {"log10_per_second": {"HSE06": -0.1, "HISS": -1.8, "r²SCAN": -0.6}, "spread_in_decades": 1.7, "rate_over_that_with_D_for_every_moving_H": 1.1}, "reverse at 125 °C": {"log10_per_second": {"HSE06": 7.6, "HISS": 7.0, "r²SCAN": 8.2}, "spread_in_decades": 1.2, "rate_over_that_with_D_for_every_moving_H": 2.3}, "reverse at 400 °C": {"log10_per_second": {"HSE06": 10.0, "HISS": 9.6, "r²SCAN": 10.4}, "spread_in_decades": 0.8, "rate_over_that_with_D_for_every_moving_H": 1.6}}, "electrons_in_HSE06": {"gap of Si, eV": 1.13, "start": {"iao_charges": {"H290": -0.27, "Si269": 1.63, "Zr230": 1.54, "Zr260": 1.65, "O190": -0.89}}, "top": {"iao_charges": {"H290": 0.19, "Si269": 1.22, "Zr230": 1.44, "Zr260": 1.64, "O190": -0.84}, "localised orbitals over the valence edge of Si": [{"eV": -1.98, "spin": "both", "filling": 1.0, "largest_shares": {"H290": 0.2, "Si269": 0.18, "O190": 0.1, "O163": 0.09}}]}, "end": {"iao_charges": {"H290": 0.39, "Si269": 1.13, "Zr230": 1.41, "Zr260": 1.57, "O190": -0.82}, "localised orbitals over the valence edge of Si": [{"eV": -1.89, "spin": "both", "filling": 1.0, "largest_shares": {"Si269": 0.29, "O163": 0.09, "Zr230": 0.09, "Zr260": 0.07}}, {"eV": 1.78, "spin": "both", "filling": 0.0, "largest_shares": {"Zr230": 0.1, "Zr274": 0.09, "Zr260": 0.08, "Zr144": 0.07}}]}}, "ends_in_HSE06": {"start": [{"atom": "H290", "bonds_angstrom": {"Si269": 1.557, "Zr230": 2.232, "Zr260": 2.446}, "bond_angles_degrees": [98.3, 105.8, 153.7]}, {"atom": "Si269", "bonds_angstrom": {"O163": 1.545, "H290": 1.557, "O242": 1.602, "O252": 1.648}, "bond_angles_degrees": [95.4, 103.2, 107.3, 107.4, 119.6, 119.9]}, {"atom": "Zr230", "bonds_angstrom": {"O130": 2.01, "O265": 2.025, "O277": 2.044, "O139": 2.201, "O158": 2.204, "H290": 2.232, "O252": 2.373}}, {"atom": "Zr260", "bonds_angstrom": {"O221": 1.913, "O259": 2.004, "O190": 2.036, "O183": 2.068, "O158": 2.235, "H290": 2.446}}, {"atom": "O190", "bonds_angstrom": {"Si282": 1.617, "Zr260": 2.036}, "bond_angles_degrees": [171.1]}], "end": [{"atom": "H290", "bonds_angstrom": {"O190": 0.985}}, {"atom": "Si269", "bonds_angstrom": {"O163": 1.587, "O242": 1.653, "O252": 1.739}, "bond_angles_degrees": [96.2, 111.9, 112.0]}, {"atom": "Zr230", "bonds_angstrom": {"O265": 2.006, "O130": 2.046, "O277": 2.062, "O158": 2.23, "O252": 2.238, "O139": 2.256}}, {"atom": "Zr260", "bonds_angstrom": {"O221": 1.912, "O183": 1.961, "O259": 2.057, "O158": 2.174, "O190": 2.382}}, {"atom": "O190", "bonds_angstrom": {"H290": 0.985, "Si282": 1.679, "Zr260": 2.382}, "bond_angles_degrees": [96.0, 114.9, 145.0]}]}, "near_atoms_in_HSE06_angstrom": {"start": {"H290": [0.83, 0.74, 0.64], "O190": [-0.5, -1.22, 0.03], "Si269": [0.77, 2.14, -0.02], "Si282": [-1.98, -0.69, -0.34], "O139": [-2.04, 0.79, 0.35], "Zr260": [1.38, -1.65, 0.69], "Zr230": [-0.81, 0.72, 2.17], "O242": [0.64, 1.92, -1.6], "O221": [2.31, -1.1, -0.89], "O158": [0.54, -0.96, 2.65], "O252": [-0.54, 2.67, 0.84], "O169": [-2.39, -0.36, -1.87], "O163": [2.01, 2.86, 0.55], "O130": [-1.86, -0.91, 2.7], "O127": [-3.03, -1.76, 0.3], "Si217": [2.15, -1.37, -2.48], "O237": [0.88, -2.41, -2.61], "O183": [2.93, -1.19, 1.98], "O265": [0.41, 1.5, 3.59], "O259": [1.68, -3.63, 0.67], "Zr245": [2.11, 0.06, 3.63], "O220": [-1.87, -2.43, -3.17], "Si251": [-0.45, -3.21, -3.13], "O264": [4.09, 1.7, 1.1], "O195": [0.11, -3.9, 2.83], "O289": [-0.77, -4.44, -2.16]}, "top, those over 0.1 Å from the start": {"H290": [0.0, 0.0, 0.0], "O190": [-0.49, -1.01, -0.15], "Si269": [0.66, 1.9, 0.06], "Si282": [-2.08, -0.59, -0.4], "O139": [-2.13, 0.84, 0.35], "Zr260": [1.5, -1.63, 0.74], "O169": [-2.51, -0.25, -1.9], "O163": [1.85, 2.62, 0.79], "O220": [-1.86, -2.34, -3.13]}, "end, those over 0.1 Å from the start": {"H290": [-0.17, -1.69, -1.25], "O190": [-0.52, -1.4, -0.37], "Si269": [0.85, 1.77, 0.14], "Si282": [-2.05, -0.71, -0.43], "O139": [-1.94, 0.68, 0.35], "Zr260": [1.57, -1.43, 0.76], "Zr230": [-0.72, 0.76, 2.24], "O242": [0.68, 1.77, -1.5], "O221": [2.3, -1.14, -0.98], "O252": [-0.49, 2.56, 0.93], "O169": [-2.53, -0.34, -1.91], "O163": [1.96, 2.8, 0.62], "Si217": [2.1, -1.41, -2.56], "O237": [0.71, -2.35, -2.59], "O183": [3.07, -1.06, 1.96], "O265": [0.47, 1.5, 3.68], "O259": [1.74, -3.48, 0.74], "O220": [-1.98, -2.43, -3.19], "Si251": [-0.57, -3.23, -3.18], "O264": [4.17, 1.75, 1.02], "O289": [-0.88, -4.45, -2.19]}}, "run_times": ["r²SCAN relaxation in our DFT code (289 atoms): 153 s on 16 vCPUs (AMD EPYC).", "r²SCAN single point with a search for lower states in our DFT code, 4 runs (289 atoms): 189 to 684 s each on 32 vCPUs (AMD EPYC, Intel Xeon).", "sketches of the reaction's routes from a model of springs: 5 s on 2 vCPUs (AMD EPYC).", "searches for saddles and their ends with a learned potential, and not DFT (289 atoms): 42 s on one shared H100.", "r²SCAN single point in our DFT code, 4 runs (289 atoms): 82 to 278 s each on 16 vCPUs (Intel Xeon).", "r²SCAN relaxation of a reaction's end in our DFT code, 4 runs (289 atoms): 155 to 428 s each on 16 vCPUs (AMD EPYC, Intel Xeon).", "r²SCAN elastic band in our DFT code (289 atoms): 1,296 s on 32 vCPUs (Intel Xeon).", "HSE06 relaxation in our DFT code (289 atoms): 484 s on 32 vCPUs (AMD EPYC).", "HSE06 single point with a search for lower states in our DFT code (289 atoms): 1,316 s on 32 vCPUs (AMD EPYC).", "HSE06 relaxation of a reaction's end in our DFT code, 2 runs (289 atoms): 25 to 30 s each on one H100.", "HSE06 elastic band in our DFT code (289 atoms): 146 s on one H100.", "HSE06 single point with a search for lower states in our DFT code, 3 runs (289 atoms): 69 to 73 s each on one H100.", "HISS single point with a search for lower states in our DFT code, 3 runs (289 atoms): 92 to 104 s each on one H100.", "HISS single point with a search for lower states in our DFT code (289 atoms): 1,552 s on 32 vCPUs (AMD EPYC).", "r²SCAN displacements of hydrogen in our DFT code, 3 runs (289 atoms): 233 to 305 s each on 16 vCPUs (AMD EPYC)."]}